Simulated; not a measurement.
{"formula": "RhH", "space_group": "Fm-3m", "property": "orbital make-up of the electronic states", "method": {"name": "r²SCAN, with Löwdin's projections of the states", "program": "our DFT code", "known_error": "In our tests on 61 crystals, our DFT code and VASP agreed within 0.05 eV on a centre and 1 point on a share nine times in ten, but another choice of orbitals often changes a share by 10 to 60% of itself, and typically moves a centre by 0.1 eV, or by 0.3 for an early metal's d and 0.7 for a metal's p."}, "notes": ["Our DFT code projects the states on free atoms' orbitals, made orthogonal by Löwdin's method, and our own script averages over energy, so counts and shares are approximate.", "A shell's centre is the mean energy of the middle 80% of its filled states, over all its element's atoms, and its marks are the means around their 10% and 90% points. Its count includes its share of the bonds, so a formally empty shell has one too.", "Energies are from the Fermi level, and states are counted down to −12 eV. A shell may have gaps between its marks, so its centre is a mean and needn't be a level. Weight in a distant band can pull a mark far out, and the centre too.", "Densities of states are of both spins, and are converged to about 5%, except beside narrow peaks and in dips. Those at the Fermi level are averaged over about 0.1 eV, so beside a steep edge they take in its tail.", "The rest of the states lies in shells that aren't named, such as most elements' outer s, or in no orbital, as between the atoms. Most metals' empty p shells aren't projected on, so their neighbours' counts and shares take in part of that weight.", "The remaining notes are on the crystal's structure and ground state.", "r²SCAN can give a metal moments that are too large, or that the real one lacks, and can choose the wrong order."], "caution": "The crystal's structure or ground state is in some doubt; see the notes after the results.", "structure": {"cell": {"a": 4.02}, "sites": [["Rh", "4a", 0, 0, 0], ["H", "4b", 0.5, 0.5, 0.5]], "relaxed_in": "r²SCAN", "starting_structure": "a calculated one from the Materials Project"}, "values": {"filled_shells": {"Rh 4d": {"electrons_per_atom": 8.3, "centre_eV": -2.82, "lower_mark_eV": -6.2, "upper_mark_eV": -0.6}, "H 1s": {"electrons_per_atom": 1.0, "centre_eV": -7.95, "lower_mark_eV": -9.3, "upper_mark_eV": -5.2}}, "states_at_the_fermi_level_per_eV_per_atom": 0.5, "mean_states_per_eV_per_atom_in_ranges_from_the_fermi_level": {"−1.5 to 0 eV": 0.73, "−0.3 to 0 eV": 0.58, "0 to 0.3 eV": 0.55, "0 to 1.5 eV": 0.41}, "shares_at_the_fermi_level_percent": {"Rh 4d": 93, "H 1s": 3, "the rest": 3}, "states_at_the_fermi_level_per_eV_per_atom_of_its_element": {"Rh 4d": 0.93, "H 1s": 0.035}}, "ground_state": {"method": "r²SCAN", "program": "our DFT code", "energy_above_hull_meV_per_atom": 73, "magnetic_order": "ferromagnetic"}, "notes_on_the_results": {"notes": ["Within 1.5 eV of the Fermi level the density of states, per eV and atom and averaged over about 0.1 eV, is highest (0.97) at −0.55 eV. Within 1.5 eV of the Fermi level it is lowest (0.19) at the upper end of that range.", "The remaining notes are on the crystal's structure and ground state.", "The ground state leaves out spin–orbit coupling, which is strong on Rh, and can change or remove the moments, and with them the order and any gap."]}, "run_times": {"this_property": ["Our DFT code, r²SCAN single point with density of states (2 atoms, 15×15×15 k-mesh, 28×28×28 k-mesh for the density of states, spin-polarised): 9 s on 4 vCPUs (AMD EPYC)."]}}